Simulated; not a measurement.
{"series": "BN(C(CH3)(NCH3))(CH3)* → Me-amd* + B* (Me-amd is N,N'-dimethylacetamidinate, C4H9N2), on the clean faces of conductors", "what_changes": "the face", "about": "These values are gathered from the members' own records, and the series may have further members that aren't given here. A pair of members is compared in the methods that have both. The methods disagree on it if two put it in opposite orders, each by more than any stated margin, and it's otherwise too close to tell if one is within that margin. Signs are counted likewise. A percentage is null where the mean size is within the margin. Agreement between methods doesn't show that they're right.", "quantities": [{"quantity": "the reaction's energy, in eV", "methods_and_checks": ["Plane-wave PAW DFT. rev-vdW-DF2 made the structures and vibrations, from starts that learned potentials proposed, and r²SCAN+rVV10, optB88-vdW and RPBE are single points on those structures. optB88-vdW is close kin to rev-vdW-DF2, so their agreement shows little, and RPBE has no dispersion, so it binds large fragments too weakly. A star marks what is adsorbed. Each fragment is alone in its cell on a clean face, where a film that grows is crowded and rough. Energies are electronic, with no zero-point energy unless they say so. Against 9 binding energies of H, O and small molecules on Ru, Rh and Ir, derived from measurements, the mean absolute error was 0.33 eV (29% of the mean size) in rev-vdW-DF2, 0.49 (43%) in r²SCAN+rVV10, 0.33 (29%) in optB88-vdW and 0.29 (25%) in RPBE. In rev-vdW-DF2, all of them were too strong. RPBE's error is mostly that of NH₃ and two alkanes, which it binds too weakly or not at all. In rev-vdW-DF2, 7 differences between them of over 0.2 eV (0.61 on average) were 25% off, and 100% had the right sign. So rev-vdW-DF2 missed our pass mark (0.2 eV and 25%, with differences under 50% off and 85% right in sign). Trends between faces are barely tested. No measured case had a halogen, a precursor or a large ligand, or was on Mo or a compound."], "members": [{"member": "Co(0001)", "rev-vdW-DF2": 1.15, "r²SCAN+rVV10": 1.34, "optB88-vdW": 1.18, "RPBE": 1.65}, {"member": "Cu(111)", "rev-vdW-DF2": 1.9, "r²SCAN+rVV10": 1.71, "optB88-vdW": 1.9, "RPBE": 2.14}, {"member": "Ir(111)", "rev-vdW-DF2": 0.85, "r²SCAN+rVV10": 0.73, "optB88-vdW": 0.88, "RPBE": 1.11}, {"member": "Ni(111)", "rev-vdW-DF2": 1.29, "r²SCAN+rVV10": 1.03, "optB88-vdW": 1.31, "RPBE": 1.68}, {"member": "Rh(111)", "rev-vdW-DF2": 1.0, "r²SCAN+rVV10": 0.89, "optB88-vdW": 1.01, "RPBE": 1.22}, {"member": "Ru(0001)", "rev-vdW-DF2": 0.62, "r²SCAN+rVV10": 0.51, "optB88-vdW": 0.66, "RPBE": 0.98}, {"member": "Ru(10-11)", "rev-vdW-DF2": -0.06, "r²SCAN+rVV10": -0.26, "optB88-vdW": 0.07, "RPBE": 0.5}, {"member": "Ru(10-15)", "rev-vdW-DF2": 0.06, "r²SCAN+rVV10": -0.11, "optB88-vdW": 0.09, "RPBE": 0.16}], "agreement": {"margin": 0.05, "all methods but RPBE": {"on_each_member's_sign": {"agree": 6, "disagree": 2}, "on_each_pair's_order": {"agree": 26, "disagree": 1, "too_close_to_tell": 1}}, "all methods": {"on_each_member's_sign": {"agree": 6, "disagree": 2}, "on_each_pair's_order": {"agree": 26, "disagree": 2}}, "r²SCAN+rVV10 against rev-vdW-DF2": {"on_each_member's_sign": {"agree": 7, "disagree": 1}, "on_each_pair's_order": {"agree": 27, "disagree": 1}, "mean_difference": -0.121, "mean_absolute_difference_as_percent_of_the_mean_size": 19.5, "mean_absolute_difference_in_changes_between_members_as_percent_of_their_mean_size": 18.0}, "optB88-vdW against rev-vdW-DF2": {"on_each_member's_sign": {"agree": 7, "disagree": 1}, "on_each_pair's_order": {"agree": 27, "disagree": 0, "too_close_to_tell": 1}, "mean_difference": 0.0363, "mean_absolute_difference_as_percent_of_the_mean_size": 4.2, "mean_absolute_difference_in_changes_between_members_as_percent_of_their_mean_size": 5.0}, "RPBE against rev-vdW-DF2": {"on_each_member's_sign": {"agree": 7, "disagree": 1}, "on_each_pair's_order": {"agree": 26, "disagree": 1, "too_close_to_tell": 1}, "mean_difference": 0.329, "mean_absolute_difference_as_percent_of_the_mean_size": 38.0, "mean_absolute_difference_in_changes_between_members_as_percent_of_their_mean_size": 23.9}}}, {"quantity": "the barrier, as the rise from the reactants to the highest of them, the top and the products, in eV", "methods_and_checks": ["Plane-wave PAW DFT. rev-vdW-DF2 made the structures and vibrations, from starts that learned potentials proposed, and r²SCAN+rVV10, optB88-vdW and RPBE are single points on those structures. optB88-vdW is close kin to rev-vdW-DF2, so their agreement shows little, and RPBE has no dispersion, so it binds large fragments too weakly. A star marks what is adsorbed. Each fragment is alone in its cell on a clean face, where a film that grows is crowded and rough. Energies are electronic, with no zero-point energy unless they say so. Against 15 barriers of small molecules on Ru, Rh, Ir and NiAl, derived from measurements (three are those of functionals that match molecular beams, one of them RPBE), the mean absolute error was 0.41 eV (46% of the mean size) in rev-vdW-DF2, 0.50 (55%) in r²SCAN+rVV10, 0.35 (39%) in optB88-vdW and 0.16 (18%) in RPBE. On average rev-vdW-DF2 put the 7 from the gas 0.56 eV (77%) too low, the 5 splittings on the surface 0.29 eV (31%) too low and the 3 recombinations 0.28 eV (22%) too high. In rev-vdW-DF2, 29 differences between them of over 0.2 eV (0.87 on average) were 58% off, and 86% had the right sign. So rev-vdW-DF2 missed our pass mark (0.2 eV and 25%, with differences under 50% off and 85% right in sign). RPBE met it. Trends between faces are barely tested. No measured case had a halogen, a precursor or a large ligand, or was on Mo or a silicide."], "members": [{"member": "Co(0001)", "rev-vdW-DF2": 1.52, "r²SCAN+rVV10": 1.78, "optB88-vdW": 1.55, "RPBE": 1.97}, {"member": "Cu(111)", "rev-vdW-DF2": 2.12, "r²SCAN+rVV10": 1.98, "optB88-vdW": 2.14, "RPBE": 2.42}, {"member": "Ir(111)", "rev-vdW-DF2": 1.44, "r²SCAN+rVV10": 1.37, "optB88-vdW": 1.49, "RPBE": 1.78}, {"member": "Ni(111)", "rev-vdW-DF2": 1.74, "r²SCAN+rVV10": 1.65, "optB88-vdW": 1.76, "RPBE": 2.06}, {"member": "Rh(111)", "rev-vdW-DF2": 1.44, "r²SCAN+rVV10": 1.37, "optB88-vdW": 1.46, "RPBE": 1.73}, {"member": "Ru(0001)", "rev-vdW-DF2": 1.12, "r²SCAN+rVV10": 1.09, "optB88-vdW": 1.13, "RPBE": 1.38}, {"member": "Ru(10-11)", "rev-vdW-DF2": 1.02, "r²SCAN+rVV10": 0.93, "optB88-vdW": 1.11, "RPBE": 1.39}, {"member": "Ru(10-15)", "rev-vdW-DF2": 0.87, "r²SCAN+rVV10": 0.85, "optB88-vdW": 0.91, "RPBE": 0.88}], "agreement": {"margin": 0.05, "all methods but RPBE": {"on_each_member's_sign": {"agree": 8, "disagree": 0}, "on_each_pair's_order": {"agree": 25, "disagree": 1, "too_close_to_tell": 2}}, "all methods": {"on_each_member's_sign": {"agree": 8, "disagree": 0}, "on_each_pair's_order": {"agree": 25, "disagree": 1, "too_close_to_tell": 2}}, "r²SCAN+rVV10 against rev-vdW-DF2": {"on_each_member's_sign": {"agree": 8, "disagree": 0}, "on_each_pair's_order": {"agree": 26, "disagree": 1, "too_close_to_tell": 1}, "mean_difference": -0.0312, "mean_absolute_difference_as_percent_of_the_mean_size": 6.8, "mean_absolute_difference_in_changes_between_members_as_percent_of_their_mean_size": 24.6}, "optB88-vdW against rev-vdW-DF2": {"on_each_member's_sign": {"agree": 8, "disagree": 0}, "on_each_pair's_order": {"agree": 26, "disagree": 0, "too_close_to_tell": 2}, "mean_difference": 0.035, "mean_absolute_difference_as_percent_of_the_mean_size": 2.5, "mean_absolute_difference_in_changes_between_members_as_percent_of_their_mean_size": 5.8}, "RPBE against rev-vdW-DF2": {"on_each_member's_sign": {"agree": 8, "disagree": 0}, "on_each_pair's_order": {"agree": 26, "disagree": 0, "too_close_to_tell": 2}, "mean_difference": 0.292, "mean_absolute_difference_as_percent_of_the_mean_size": 20.8, "mean_absolute_difference_in_changes_between_members_as_percent_of_their_mean_size": 28.0}}}]}